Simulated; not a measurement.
{"formula": "Rb4Mg3H10", "space_group": "Cmce", "property": "point defect", "of": {"defect": "Rb vacancy", "site": ["Rb", "8f", 0, 0.243, 0.1042]}, "method": {"name": "HSE06 supercell at one k-point, with the atoms held where r²SCAN left them after a search in PBEsol, and corrected for its size", "program": "VASP 6.6.1, with our DFT code for the band gap and the permittivities, and pydefect 0.10.1 for the correction"}, "notes": ["Charges from +1 to −1 were calculated, in a supercell of 102 atoms whose images lie 11.4 Å apart. There, at one mean-value k-point, away from Γ, VASP relaxed nine defect structures with PBEsol, and then, with r²SCAN, the best at each charge that the defect held. A relaxation stops, often at its first step in the second functional, once it is predicted to gain under 4 meV more in the first or 8 meV in the second, and that gain is counted. One that runs out of steps may have up to 50 meV left. The size correction (after Kumagai and Oba) uses a static permittivity of 6.8 to 10.8 by axis. Of two sites it is on the one that is lowest at a charge of −1, by 0.03 eV in PBEsol. Its other charges were started only there, and on another site its levels may differ.", "Only the nearest neighbours are listed, so longer bonds may be left out.", "The remaining notes are on the crystal's structure and ground state.", "The gap in r²SCAN is typically 20 to 30% too narrow, by our tests."], "caution": "Some of these results are doubtful; see the notes after them.", "values": {"host_band_gap_eV": 4.46, "stable_charges": [1, -1], "transition_levels": [{"charges": "+1/-1", "above_valence_band_eV": 1.76, "below_conduction_band_eV": 2.71}]}, "structure": {"cell": {"a": 6.004, "b": 14.091, "c": 13.393}, "sites": [["Rb", "8f", 0, 0.04, 0.3611], ["Rb", "8f", 0, 0.243, 0.1042], ["Mg", "4a", 0, 0, 0], ["Mg", "8f", 0, 0.1239, 0.844], ["H", "8e", 0.25, 0.3856, 0.25], ["H", "8f", 0, 0.0252, 0.1447], ["H", "8f", 0, 0.2426, 0.3554], ["H", "16g", 0.2135, 0.0988, 0.9616]], "relaxed_in": "r²SCAN", "starting_structure": "a calculated one from the Materials Project"}, "ground_state": {"method": "r²SCAN", "program": "our DFT code", "energy_above_hull_meV_per_atom": 0, "magnetic_order": "none"}, "notes_on_the_results": {"notes": ["VASP then ran HSE06 on four of the defect's structures and on the perfect cell, with the atoms held. Those are the states that were stable in r²SCAN or might become so, and the hybrid hasn't tested any other charge. The valence-band top is the perfect cell's highest level, moved by r²SCAN's step from its k-point to the true top, and the gap of 4.5 eV is HSE06's by our DFT code.", "As the Fermi level rises through the gap, the defect's charge goes from +1 to −1. (+1/−1) lies 1.76 eV above the valence-band top and 2.71 eV below the conduction-band bottom. It takes more than one electron at once (negative U), and there the charge 0 lies 0.80 eV higher.", "Counting from the valence-band top, the study from r²SCAN's energies, in the same gap, has (+1/−1) at 1.69 eV.", "At a charge of −1, its 11 nearest H (at first 2.95 to 3.36 Å away) move about 0.15 Å outwards. At a charge of +1, one H atom nearby moves 3.1 Å, into the empty site, and then has 1 H at 0.73 Å, while 2 other H atoms move 2.2 to 3.1 Å towards the site.", "At a charge of +1, HSE06 leaves a force of 0.8 eV/Å, net of any in the perfect cell, on an atom, so that state might gain up to some tenths of an eV by relaxing.", "HSE06 often makes so wide a gap too narrow, by a few tenths of an eV or, in the widest, by over 2 eV, so levels may lie further from one edge or both than is given, and one just inside the true gap may be missed."], "on_the_method": {"known_error": "This sort of defect wasn't checked systematically, but donors' levels deeper than 0.1 eV were 0.3 eV from measured ones on average, and anion vacancies' 0.5 eV."}}, "run_times": {"this_property": ["Our DFT code, r²SCAN single point (34 atoms, 16 k-points): 17 s on 4 vCPUs (Intel Xeon).", "Our DFT code, HSE06 single point with band energies (34 atoms, 12 k-points, bands at 4 k-points): 3.0 min on 16 vCPUs (Intel Xeon).", "Our DFT code, r²SCAN single point with band energies (34 atoms, 40 k-points, bands at 4 k-points): 16 s on 16 vCPUs (Intel Xeon).", "Our DFT code, r²SCAN DFPT Γ-point phonons, permittivity and Born charges with their ground state (34 atoms, 16 k-points, further k-points of its own for the field's response): 1.7 min on 16 vCPUs (Intel Xeon).", "pydefect, finite-size charge corrections, 35 runs: 2 to 4 s each on 4 vCPUs, summing to 87 s.", "Its runs, timed or not, include those on the perfect crystal, and the semilocal search for the defect's structures."]}}